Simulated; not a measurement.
{"series": "Wet etching by water, with 3 further water molecules: Si(OH)₂R–NHSiH₃", "what_changes": "the group R on the centre", "about": "These values are gathered from the members' own records, and the series may have further members that aren't given here. A pair of members is compared in the methods that have both. The methods disagree on it if two put it in opposite orders, each by more than any stated margin, and it's otherwise too close to tell if one is within that margin. Signs are counted likewise. A percentage is null where the mean size is within the margin. Agreement between methods doesn't show that they're right.", "quantities": [{"quantity": "the free-energy barrier at 25 °C, in kJ/mol, as the largest rise from the separate reactants, their complex or an intermediate", "methods_and_checks": ["Each cluster is a free molecule, whose name gives the bond that breaks after a dash, or as atoms 1 and 2 of its SMILES, and one step's rate isn't a film's etch rate. The functionals' values are def2-TZVPD single points by PySCF 2.15.1, in SMD water unless another continuum is named, on B3LYP-D4's structures, which a learned potential proposed, and with B3LYP-D4's vibrations. Any CCSD(T) is Psi4 1.11's DLPNO, with MP2's correction to the basis limit and ωB97M-V's solvation. The separate reactants are the cluster alone, and the etchant with its waters, each at 1 mol/L but for water, which is pure. Every method's barrier is along the path whose top is the lowest found by ωB97M-V, though it may start from a minimum beside that path, and every method's highest free energy is on that same path, which needn't be the lowest by the other methods. These calculations missed their check against measurements. ωB97M-V's barriers are 13 kJ/mol (17%) off on average for molecules in water, and order 49 of 53 clearly different pairs rightly, but its differences are about as far off as the measured ones are large. Against films' etch rates it's 27 kJ/mol (30%) off for Si, Ge and their compounds, and 44 (54%) too low for metals' oxides. It orders only 24 of 35 clear pairs of films rightly, and wrongly makes nitride faster than silica in dilute HF, and Ge slower than Si in H₂O₂."], "members": [{"member": "SiH(OH)₂–NHSiH₃", "note": "Direct.", "ωB97M-V": 82.6, "PBE0-D3(BJ)": 79.3, "r²SCAN-D4": 70.7, "LC-ωPBE-D3(BJ)": 83.0, "CCSD(T)": 91.8, "ωB97M-V in C-PCM": 89.9}, {"member": "Si(CH₃)(OH)₂–NHSiH₃", "note": "Associative.", "ωB97M-V": 99.3, "PBE0-D3(BJ)": 94.3, "r²SCAN-D4": 83.7, "LC-ωPBE-D3(BJ)": 97.1, "CCSD(T)": 109.1, "ωB97M-V in C-PCM": 101.0}, {"member": "Si(CH₂SiH₃)(OH)₂–NHSiH₃", "note": "Direct.", "ωB97M-V": 94.2, "PBE0-D3(BJ)": 93.0, "r²SCAN-D4": 85.9, "LC-ωPBE-D3(BJ)": 95.5, "ωB97M-V in C-PCM": 103.6}, {"member": "SiCl(OH)₂–NHSiH₃", "note": "Associative.", "ωB97M-V": 56.8, "PBE0-D3(BJ)": 53.7, "r²SCAN-D4": 47.2, "LC-ωPBE-D3(BJ)": 59.3, "CCSD(T)": 66.6, "ωB97M-V in C-PCM": 60.5}, {"member": "Si(OPO(OH)₂)(OH)₂–NHSiH₃", "note": "Associative.", "ωB97M-V": 32.7, "PBE0-D3(BJ)": 40.3, "r²SCAN-D4": 35.3, "LC-ωPBE-D3(BJ)": 35.3, "ωB97M-V in C-PCM": 34.7}, {"member": "Si(OSi(OH)₃)(OH)₂–NHSiH₃", "note": "Associative.", "ωB97M-V": 74.3, "PBE0-D3(BJ)": 75.5, "r²SCAN-D4": 69.9, "LC-ωPBE-D3(BJ)": 76.6, "ωB97M-V in C-PCM": 80.5}], "agreement": {"margin": 4.0, "all methods": {"on_each_member's_sign": {"agree": 6, "disagree": 0}, "on_each_pair's_order": {"agree": 13, "disagree": 0, "too_close_to_tell": 2}}, "PBE0-D3(BJ) against ωB97M-V": {"on_each_member's_sign": {"agree": 6, "disagree": 0}, "on_each_pair's_order": {"agree": 13, "disagree": 0, "too_close_to_tell": 2}, "mean_difference": -0.633, "mean_absolute_difference_as_percent_of_the_mean_size": 4.9, "mean_absolute_difference_in_changes_between_members_as_percent_of_their_mean_size": 17.3}, "r²SCAN-D4 against ωB97M-V": {"on_each_member's_sign": {"agree": 6, "disagree": 0}, "on_each_pair's_order": {"agree": 13, "disagree": 0, "too_close_to_tell": 2}, "mean_difference": -7.87, "mean_absolute_difference_as_percent_of_the_mean_size": 11.9, "mean_absolute_difference_in_changes_between_members_as_percent_of_their_mean_size": 25.3}, "LC-ωPBE-D3(BJ) against ωB97M-V": {"on_each_member's_sign": {"agree": 6, "disagree": 0}, "on_each_pair's_order": {"agree": 14, "disagree": 0, "too_close_to_tell": 1}, "mean_difference": 1.15, "mean_absolute_difference_as_percent_of_the_mean_size": 2.6, "mean_absolute_difference_in_changes_between_members_as_percent_of_their_mean_size": 6.9}, "ωB97M-V in C-PCM against ωB97M-V": {"on_each_member's_sign": {"agree": 6, "disagree": 0}, "on_each_pair's_order": {"agree": 14, "disagree": 0, "too_close_to_tell": 1}, "mean_difference": 5.05, "mean_absolute_difference_as_percent_of_the_mean_size": 6.9, "mean_absolute_difference_in_changes_between_members_as_percent_of_their_mean_size": 12.5}, "CCSD(T) against ωB97M-V": {"on_each_member's_sign": {"agree": 3, "disagree": 0}, "on_each_pair's_order": {"agree": 3, "disagree": 0}, "mean_difference": 9.6, "mean_absolute_difference_as_percent_of_the_mean_size": 12.1, "mean_absolute_difference_in_changes_between_members_as_percent_of_their_mean_size": 1.4}}}, {"quantity": "the path's highest free energy above the separate reactants at 25 °C, in kJ/mol", "methods_and_checks": ["Each cluster is a free molecule, whose name gives the bond that breaks after a dash, or as atoms 1 and 2 of its SMILES, and one step's rate isn't a film's etch rate. The functionals' values are def2-TZVPD single points by PySCF 2.15.1, in SMD water unless another continuum is named, on B3LYP-D4's structures, which a learned potential proposed, and with B3LYP-D4's vibrations. Any CCSD(T) is Psi4 1.11's DLPNO, with MP2's correction to the basis limit and ωB97M-V's solvation. The separate reactants are the cluster alone, and the etchant with its waters, each at 1 mol/L but for water, which is pure. Every method's barrier is along the path whose top is the lowest found by ωB97M-V, though it may start from a minimum beside that path, and every method's highest free energy is on that same path, which needn't be the lowest by the other methods. These calculations missed their check against measurements. ωB97M-V's barriers are 13 kJ/mol (17%) off on average for molecules in water, and order 49 of 53 clearly different pairs rightly, but its differences are about as far off as the measured ones are large. Against films' etch rates it's 27 kJ/mol (30%) off for Si, Ge and their compounds, and 44 (54%) too low for metals' oxides. It orders only 24 of 35 clear pairs of films rightly, and wrongly makes nitride faster than silica in dilute HF, and Ge slower than Si in H₂O₂."], "members": [{"member": "SiH(OH)₂–NHSiH₃", "ωB97M-V": 82.6, "PBE0-D3(BJ)": 79.3, "r²SCAN-D4": 70.7, "LC-ωPBE-D3(BJ)": 83.0, "CCSD(T)": 91.8, "ωB97M-V in C-PCM": 89.9}, {"member": "Si(CH₃)(OH)₂–NHSiH₃", "ωB97M-V": 99.3, "PBE0-D3(BJ)": 94.3, "r²SCAN-D4": 83.7, "LC-ωPBE-D3(BJ)": 97.1, "CCSD(T)": 109.1, "ωB97M-V in C-PCM": 101.0}, {"member": "Si(CH₂SiH₃)(OH)₂–NHSiH₃", "ωB97M-V": 94.2, "PBE0-D3(BJ)": 93.0, "r²SCAN-D4": 85.9, "LC-ωPBE-D3(BJ)": 95.5, "ωB97M-V in C-PCM": 103.6}, {"member": "SiCl(OH)₂–NHSiH₃", "ωB97M-V": 56.8, "PBE0-D3(BJ)": 53.7, "r²SCAN-D4": 47.2, "LC-ωPBE-D3(BJ)": 59.3, "CCSD(T)": 66.6, "ωB97M-V in C-PCM": 60.5}, {"member": "Si(OPO(OH)₂)(OH)₂–NHSiH₃", "ωB97M-V": 9.5, "PBE0-D3(BJ)": 6.2, "r²SCAN-D4": 0.4, "LC-ωPBE-D3(BJ)": 8.7, "ωB97M-V in C-PCM": 14.5}, {"member": "Si(OSi(OH)₃)(OH)₂–NHSiH₃", "ωB97M-V": 74.3, "PBE0-D3(BJ)": 72.0, "r²SCAN-D4": 64.3, "LC-ωPBE-D3(BJ)": 76.6, "ωB97M-V in C-PCM": 79.5}], "agreement": {"margin": 4.0, "all methods": {"on_each_member's_sign": {"agree": 5, "disagree": 0, "too_close_to_tell": 1}, "on_each_pair's_order": {"agree": 14, "disagree": 0, "too_close_to_tell": 1}}, "PBE0-D3(BJ) against ωB97M-V": {"on_each_member's_sign": {"agree": 6, "disagree": 0}, "on_each_pair's_order": {"agree": 14, "disagree": 0, "too_close_to_tell": 1}, "mean_difference": -3.03, "mean_absolute_difference_as_percent_of_the_mean_size": 4.4, "mean_absolute_difference_in_changes_between_members_as_percent_of_their_mean_size": 3.9}, "r²SCAN-D4 against ωB97M-V": {"on_each_member's_sign": {"agree": 5, "disagree": 0, "too_close_to_tell": 1}, "on_each_pair's_order": {"agree": 14, "disagree": 0, "too_close_to_tell": 1}, "mean_difference": -10.7, "mean_absolute_difference_as_percent_of_the_mean_size": 15.5, "mean_absolute_difference_in_changes_between_members_as_percent_of_their_mean_size": 8.0}, "LC-ωPBE-D3(BJ) against ωB97M-V": {"on_each_member's_sign": {"agree": 6, "disagree": 0}, "on_each_pair's_order": {"agree": 14, "disagree": 0, "too_close_to_tell": 1}, "mean_difference": 0.583, "mean_absolute_difference_as_percent_of_the_mean_size": 2.3, "mean_absolute_difference_in_changes_between_members_as_percent_of_their_mean_size": 5.9}, "ωB97M-V in C-PCM against ωB97M-V": {"on_each_member's_sign": {"agree": 6, "disagree": 0}, "on_each_pair's_order": {"agree": 14, "disagree": 0, "too_close_to_tell": 1}, "mean_difference": 5.38, "mean_absolute_difference_as_percent_of_the_mean_size": 7.8, "mean_absolute_difference_in_changes_between_members_as_percent_of_their_mean_size": 8.7}, "CCSD(T) against ωB97M-V": {"on_each_member's_sign": {"agree": 3, "disagree": 0}, "on_each_pair's_order": {"agree": 3, "disagree": 0}, "mean_difference": 9.6, "mean_absolute_difference_as_percent_of_the_mean_size": 12.1, "mean_absolute_difference_in_changes_between_members_as_percent_of_their_mean_size": 1.4}}}, {"quantity": "the free energy of the whole reaction with the neutral reagent, between separate molecules with no explicit water at 25 °C, in kJ/mol", "methods_and_checks": ["Each cluster is a free molecule, whose name gives the bond that breaks after a dash, or as atoms 1 and 2 of its SMILES, and one step's rate isn't a film's etch rate. The functionals' values are def2-TZVPD single points by PySCF 2.15.1, in SMD water unless another continuum is named, on B3LYP-D4's structures, which a learned potential proposed, and with B3LYP-D4's vibrations. Any CCSD(T) is Psi4 1.11's DLPNO, with MP2's correction to the basis limit and ωB97M-V's solvation. The separate reactants are the cluster alone, and the etchant with its waters, each at 1 mol/L but for water, which is pure.", "Against eight measured equilibria, ωB97M-V's net reactions are 28 kJ/mol (109%) too favourable for the four in which HF replaces a borate's OH, and 6 (47%) off on average for the rest."], "members": [{"member": "SiH(OH)₂–NHSiH₃", "ωB97M-V": -37.7, "PBE0-D3(BJ)": -35.0, "r²SCAN-D4": -39.5, "LC-ωPBE-D3(BJ)": -34.2, "CCSD(T)": -36.0, "ωB97M-V in C-PCM": -41.7}, {"member": "Si(CH₃)(OH)₂–NHSiH₃", "ωB97M-V": -37.6, "PBE0-D3(BJ)": -35.1, "r²SCAN-D4": -40.4, "LC-ωPBE-D3(BJ)": -33.7, "CCSD(T)": -36.2, "ωB97M-V in C-PCM": -41.1}, {"member": "Si(CH₂SiH₃)(OH)₂–NHSiH₃", "ωB97M-V": -37.4, "PBE0-D3(BJ)": -34.0, "r²SCAN-D4": -40.1, "LC-ωPBE-D3(BJ)": -32.0, "CCSD(T)": -36.2, "ωB97M-V in C-PCM": -41.6}, {"member": "SiCl(OH)₂–NHSiH₃", "ωB97M-V": -34.1, "PBE0-D3(BJ)": -31.5, "r²SCAN-D4": -37.3, "LC-ωPBE-D3(BJ)": -29.9, "CCSD(T)": -32.8, "ωB97M-V in C-PCM": -38.2}, {"member": "Si(OPO(OH)₂)(OH)₂–NHSiH₃", "ωB97M-V": -34.3, "PBE0-D3(BJ)": -31.5, "r²SCAN-D4": -37.9, "LC-ωPBE-D3(BJ)": -29.1, "CCSD(T)": -34.0, "ωB97M-V in C-PCM": -39.6}, {"member": "Si(OSi(OH)₃)(OH)₂–NHSiH₃", "ωB97M-V": -32.7, "PBE0-D3(BJ)": -29.1, "r²SCAN-D4": -35.7, "LC-ωPBE-D3(BJ)": -27.0, "CCSD(T)": -32.6, "ωB97M-V in C-PCM": -38.5}], "agreement": {"margin": 4.0, "all methods": {"on_each_member's_sign": {"agree": 6, "disagree": 0}, "on_each_pair's_order": {"agree": 0, "disagree": 0, "too_close_to_tell": 15}}, "PBE0-D3(BJ) against ωB97M-V": {"on_each_member's_sign": {"agree": 6, "disagree": 0}, "on_each_pair's_order": {"agree": 3, "disagree": 0, "too_close_to_tell": 12}, "mean_difference": 2.93, "mean_absolute_difference_as_percent_of_the_mean_size": 8.2, "mean_absolute_difference_in_changes_between_members_as_percent_of_their_mean_size": null}, "r²SCAN-D4 against ωB97M-V": {"on_each_member's_sign": {"agree": 6, "disagree": 0}, "on_each_pair's_order": {"agree": 2, "disagree": 0, "too_close_to_tell": 13}, "mean_difference": -2.85, "mean_absolute_difference_as_percent_of_the_mean_size": 8.0, "mean_absolute_difference_in_changes_between_members_as_percent_of_their_mean_size": null}, "LC-ωPBE-D3(BJ) against ωB97M-V": {"on_each_member's_sign": {"agree": 6, "disagree": 0}, "on_each_pair's_order": {"agree": 3, "disagree": 0, "too_close_to_tell": 12}, "mean_difference": 4.65, "mean_absolute_difference_as_percent_of_the_mean_size": 13.0, "mean_absolute_difference_in_changes_between_members_as_percent_of_their_mean_size": null}, "CCSD(T) against ωB97M-V": {"on_each_member's_sign": {"agree": 6, "disagree": 0}, "on_each_pair's_order": {"agree": 0, "disagree": 0, "too_close_to_tell": 15}, "mean_difference": 1.0, "mean_absolute_difference_as_percent_of_the_mean_size": 2.8, "mean_absolute_difference_in_changes_between_members_as_percent_of_their_mean_size": null}, "ωB97M-V in C-PCM against ωB97M-V": {"on_each_member's_sign": {"agree": 6, "disagree": 0}, "on_each_pair's_order": {"agree": 0, "disagree": 0, "too_close_to_tell": 15}, "mean_difference": -4.48, "mean_absolute_difference_as_percent_of_the_mean_size": 12.6, "mean_absolute_difference_in_changes_between_members_as_percent_of_their_mean_size": null}}}]}